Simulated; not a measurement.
{"formula": "Sr3Rh3Si2", "space_group": "Pnma", "property": "electric field gradients and quadrupole couplings", "method": {"name": "r²SCAN", "program": "dft", "known_error": "In our tests on 74 crystals, 83 quadrupole couplings of various elements lay typically 10% from the measured ones, and within 25% four times in five, though small ones can be far off."}, "notes": ["The gradients are for atoms at rest. Vzz is the tensor's principal value of largest size. A coupling is the size of eQVzz/h, for the isotope's tabulated quadrupole moment Q (Stone, IAEA, INDC(NDS)-0833, 2021). A site's number counts its element's sites in the structure's order."], "caution": "Some of these results are doubtful; see the notes after them.", "values": {"sites": {"Sr1": {"Vzz_1e21_V_per_m2": -5.96, "asymmetry": 0.86, "Vzz_axis": "along b (towards a neighbouring Rh)", "isotope": "87Sr", "quadrupole_coupling_size_MHz": 44.0, "highest_NQR_line_MHz": 6.87}, "Sr2": {"Vzz_1e21_V_per_m2": -6.62, "asymmetry": 0.57, "Vzz_axis": "at 39° to its shortest bond (to Rh)", "isotope": "87Sr", "quadrupole_coupling_size_MHz": 48.8, "highest_NQR_line_MHz": 7.91}, "Rh1": {"Vzz_1e21_V_per_m2": -9.79, "asymmetry": 0.49}, "Rh2": {"Vzz_1e21_V_per_m2": -8.69, "asymmetry": 0.43}, "Si": {"Vzz_1e21_V_per_m2": 2.15, "asymmetry": 0.92}}}, "structure": {"cell": {"a": 7.997, "b": 14.583, "c": 6.077}, "sites": [["Sr", "4c", 0.1677, 0.25, 0.096], ["Sr", "8d", 0.0197, 0.1096, 0.6351], ["Rh", "4c", 0.3243, 0.25, 0.5184], ["Rh", "8d", 0.1501, 0.0389, 0.1148], ["Si", "8d", 0.1354, 0.5908, 0.8737]], "relaxed_in": "r²SCAN", "starting_structure": "a calculated one from the Alexandria database"}, "ground_state": {"method": "r²SCAN", "program": "dft", "energy_above_hull_meV_per_atom": 47, "magnetic_order": "none"}, "notes_on_the_results": {"notes": ["At Rh1, Rh2 and Si, a coarser mesh of k-points may change the gradient by up to a quarter, or by 0.04 × 10²¹ V/m² where it is small.", "Where the asymmetry is near 1, Vzz's sign and axis say little."]}, "run_times": {"this_property": ["r²SCAN single point with electric field gradients, 2 runs (32 atoms): 28 s (80 k-points) and 54 s (150 k-points) on 16 vCPUs (Intel Xeon)."]}}